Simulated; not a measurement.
{"title": "CH₃F breaking its C–F bond, on bare CoSi₂(111), ending in a Si–Co–Si trilayer", "sort": "an etchant's dissociation", "process": "chemical etching, by neutral molecules or atoms in a vacuum, with no ions, light or solvent", "equation": "the surface + CH₃F(g) → CH₃ (on 1 Si) + F (on 1 Si)", "notation": "A star marks an atom that is bound to the rest of the solid, a dot a dangling bond, and (g) one molecule or atom in the gas.", "surface": "bare CoSi₂(111), ending in a Si–Co–Si trilayer.", "molecules": ["CH₃F, fluoromethane"], "series": [{"series": "A molecule breaks one of its bonds on a bare surface (the surface: bare CoSi₂(111), ending in a Si–Co–Si trilayer)", "what_changes": "the etchant", "here": "CH₃F"}, {"series": "A molecule breaks one of its bonds on a bare surface (the etchant: CH₃F)", "what_changes": "the surface and its site", "here": "bare CoSi₂(111), ending in a Si–Co–Si trilayer"}], "method": {"slab": "The slab was cut from the bulk crystal, with 3 Si–Co–Si trilayers. The lowest is held at the bulk's places. For this record DFT relaxed all but the 27 held atoms of the slab's 81 (Co₂₇Si₅₄), in a periodic cell of 11.26 by 11.26 Å at 120° (1.10 nm²) that is 25 Å high.", "dft": "Plane-wave PAW DFT, with a cutoff of 570 eV (around which the plane waves fade out), a 3×3 mesh of k-points shifted from Γ by 0.5 and 0.5 of a step, Gaussian smearing of 0.2 eV and a dipole correction. Each gas is one molecule in a box, at the same cutoff. Structures were converged on r²SCAN+rVV10's own forces, to 0.03 eV/Å unless a doubt says otherwise, by our optimiser, in which a learned potential only chooses the next point. Each energy is then a single point with a search for lower electronic states, magnetic ones included. The values in rev-vdW-DF2 and RPBE are such single points on r²SCAN+rVV10's structures, and not those methods' own minima or saddles. RPBE has no dispersion term, so can put a state that dispersion binds, as it does a large adsorbed molecule, far too high.", "search": "Paths were searched with the potential PET-MAD (PET-MAD-S 1.6, learned from r²SCAN without spin), with D3(BJ) added. From 6 choices of reacting atoms it relaxed 103 poses with the bonds half made, tried to climb from 20 of them to saddles, and drove the bonds from 10 other starts, and found 8 paths, repeats included. The choices were of these sorts: with only F drawn to Si; with only F drawn to Co; with F drawn to Co and C to Si; with F drawn to Si and C to Co; with F drawn to Si and C to Si; with F drawn to Co and C to Co. 5 of the lowest paths were then tried in DFT. The record gives one that runs downhill from the gas if there is one, and otherwise the lowest, preferring those without side reactions. Each saddle has a negative curvature in DFT, and was followed down on both sides. A lower path, or another reaction altogether, may exist. Any barrier between the gas and the path's start wasn't searched for in DFT. Beside those counts, a second search from 40 new starts, with another learned potential, offered DFT no further path. DFT's search for the path ran out of steps or time, and left lower saddles that it had converged but not followed. They may belong to other motions, such as a fragment's hop. The lowest product was sought from poses of the whole gas, and then by 396 relaxations in another learned potential, with the fragments set down at random sites or as in like cases' products. DFT relaxed 6 of the forms that those searches gave. The times that are listed leave out those searches' runs on the potentials.", "zero_point_terms": "They are harmonic, from the vibrations of 17 atoms at and around the reacting bonds, with all the others held.", "warnings": "The optimiser's points go through the program's interface for dynamics, which can warn of a trajectory's energy whenever the search jumps to an unrelated structure. A real change of electronic state at a given structure shows against its single point, and is then listed as a doubt."}, "known_errors": ["This sort of step hasn't been checked against measurements. Where 17 saddles from the same search were set against experiments, mostly for small molecules on silicon and metals, r²SCAN+rVV10's energy from the gas was off by 0.38 eV on average (70% of their mean size), and too low in 16. In a related check of 14 measured bonds of H, O, Cl and I atoms to metals, r²SCAN+rVV10 overbound by a mean 12% (28% in the four with a halogen), where RPBE erred by 5%.", "In a random 44 steps with a whole barrier, a harder search from another seed moved that by a mean 0.04 eV (3%), and lowered no highest saddle by over 0.05 eV, but in two it found only a barrier 0.3 or 0.5 eV (5 or 48%) higher. Of eight with a partial or stray path, it lowered one by 1.05 eV (75% of those barriers' mean). Of 11 with no barrier, it gave a saddle in one. ", "Energies are electronic ones, extrapolated to no smearing, with no zero-point, thermal or entropy terms and no spin–orbit coupling. They hold for this slab and coverage, and the slab's size wasn't varied for this case."], "reacting_bonds": {"mechanism_searched": "One C–F bond parts. The halves were drawn towards open atoms of the surface, but are free to end anywhere, or to part further.", "site_and_mechanism": "with F drawn to Si and C to Si", "bonds_to_break": ["F86–C82"], "pairs_that_the_search_drew_together": ["Si73–F86", "Si74–C82"]}, "outcome": "One saddle was found on the path.", "values": [{"quantity": "barrier", "definition": "The energy of the saddle less that of intermediate 1.", "eV": {"r²SCAN+rVV10": 0.62, "rev-vdW-DF2": 0.74, "RPBE": 0.96}, "agreement": "The slab's 2 methods with dispersion span 0.12 eV, or 19% of r²SCAN+rVV10's value.", "zero_point_term_to_add_eV": {"r²SCAN+rVV10": -0.08}}, {"quantity": "saddle's energy from the gas", "definition": "The energy of the saddle less that of the reactants apart. It's negative where the saddle lies below the gas's level.", "eV": {"r²SCAN+rVV10": 0.43, "rev-vdW-DF2": 0.57, "RPBE": 1.06}, "agreement": "The slab's 2 methods with dispersion agree on the sign, and span 0.14 eV, or 33% of r²SCAN+rVV10's value. RPBE, without dispersion, has the same sign as r²SCAN+rVV10.", "zero_point_term_to_add_eV": {"r²SCAN+rVV10": -0.06}}, {"quantity": "reverse barrier", "definition": "The energy of the saddle less that of the path's end.", "eV": {"r²SCAN+rVV10": 3.04, "rev-vdW-DF2": 2.73, "RPBE": 2.62}, "agreement": "The slab's 2 methods with dispersion span 0.31 eV, or 10% of r²SCAN+rVV10's value.", "zero_point_term_to_add_eV": {"r²SCAN+rVV10": -0.05}}, {"quantity": "largest rise", "definition": "Each method's own largest rise from one state to a later one, between the reactants and the products, among the states that it calculated. In r²SCAN+rVV10 it's from intermediate 1 to the saddle.", "eV": {"r²SCAN+rVV10": 0.62, "rev-vdW-DF2": 0.74, "RPBE": 1.06}, "agreement": "The slab's 2 methods with dispersion span 0.12 eV, or 19% of r²SCAN+rVV10's value.", "zero_point_term_to_add_eV": {"r²SCAN+rVV10": -0.08}}, {"quantity": "adsorption energy", "definition": "The energy of intermediate 1 less that of the reactants apart. It's negative where the gas binds, before it reacts. Only places near the reacting sites were searched.", "eV": {"r²SCAN+rVV10": -0.2, "rev-vdW-DF2": -0.17, "RPBE": 0.1}, "agreement": "The slab's 2 methods with dispersion agree on the sign, and span 0.03 eV, or 15% of r²SCAN+rVV10's value. RPBE, without dispersion, has the opposite sign to r²SCAN+rVV10.", "zero_point_term_to_add_eV": {"r²SCAN+rVV10": 0.03}}, {"quantity": "reaction energy", "definition": "The energy of the path's end less that of the reactants apart. It's negative where the step releases energy. The product is the minimum in which this path ends, and may not be the lowest.", "eV": {"r²SCAN+rVV10": -2.61, "rev-vdW-DF2": -2.16, "RPBE": -1.56}, "agreement": "The slab's 2 methods with dispersion agree on the sign, and span 0.45 eV, or 17% of r²SCAN+rVV10's value. RPBE, without dispersion, has the same sign as r²SCAN+rVV10.", "zero_point_term_to_add_eV": {"r²SCAN+rVV10": 0.0}}], "rate_constants": {"about": "log₁₀ of rates in s⁻¹ over one saddle at one site, by harmonic transition-state theory. Each takes its method's energies, and r²SCAN+rVV10's quantum vibrations of the atoms that the zero-point terms cover, with those under 50 cm⁻¹ raised to that. The spread is that of the methods with dispersion. It isn't the whole error, since tunnelling, other paths, anharmonic motion and the other atoms' entropy are left out. None is given where a barrier is too low for the theory, or from a molecule that the method binds by under 3kT. They haven't been checked against measurements, and aren't rates of growth or etching.", "tables": [{"of": "From the gas over the saddle. It's for a free site and an ideal gas at 1 Torr, and holds while adsorbed molecules mostly desorb again. None is given where they would mostly fill the site.", "rates": [{"celsius": 25, "log10_per_second": {"r²SCAN+rVV10": -4.1, "rev-vdW-DF2": -6.4, "RPBE": -14.7}, "spread_in_decades": 2.3}, {"celsius": 250, "log10_per_second": {"r²SCAN+rVV10": -1.0, "rev-vdW-DF2": -2.3, "RPBE": -7.0}, "spread_in_decades": 1.3}, {"celsius": 600, "log10_per_second": {"r²SCAN+rVV10": 1.0, "rev-vdW-DF2": 0.1, "RPBE": -2.7}, "spread_in_decades": 0.9}]}, {"of": "From intermediate 1 over the saddle. The molecule can desorb instead, so this doesn't rank gases by how readily they react.", "rates": [{"celsius": 25, "log10_per_second": {"r²SCAN+rVV10": 2.6, "rev-vdW-DF2": 0.7, "RPBE": null}, "spread_in_decades": 1.9}, {"celsius": 250, "log10_per_second": {"r²SCAN+rVV10": 6.7, "rev-vdW-DF2": 5.6, "RPBE": null}, "spread_in_decades": 1.1}]}, {"of": "Backwards from the path's end over the saddle.", "rates": [{"celsius": 25, "log10_per_second": {"r²SCAN+rVV10": -37.2, "rev-vdW-DF2": -32.0, "RPBE": -30.2}, "spread_in_decades": 5.2}, {"celsius": 250, "log10_per_second": {"r²SCAN+rVV10": -15.2, "rev-vdW-DF2": -12.2, "RPBE": -11.2}, "spread_in_decades": 3.0}, {"celsius": 600, "log10_per_second": {"r²SCAN+rVV10": -3.5, "rev-vdW-DF2": -1.7, "RPBE": -1.1}, "spread_in_decades": 1.8}]}]}, "notes": ["Where two minima follow each other on the path, the saddle between them wasn't located. They can differ in conformation or in bonding.", "A separate search over sites and conformers found no product of this equation alone that lies more than 0.1 eV below this path's."], "states": {"about": "All of these are r²SCAN+rVV10's, unless a key names another method. An atom's number is its place in the cell, and a bonded neighbour is any atom within about 1.3 times the sum of the covalent radii, which at a saddle can be a mere contact. Energies count from the surface before the step, with any arriving gas far away. An imaginary wavenumber is from DFT's curvature along a direction that the optimiser's model gave, so its size is a lower limit. Stiff vibrations are the harmonic ones above 1300 cm⁻¹, of the atoms around the reacting bonds alone. Bader's charges are left out where their basins were doubtful, and on a slab with covalent bonds between like atoms, where their signs can mislead. Löwdin's are on another scale, and are too positive by the electrons that their orbitals miss, as their mean shows. Atoms' moments are Hirshfeld's. Where a molecule has no bound empty level, its LUMO is a state of its box. The dipole is the whole cell's, and is positive where its positive end is on top.", "in_order": [{"state": "the surface before the step", "is": "a minimum", "bonded_neighbours_Å": {"Si73": "Co65 2.26, Co68 2.26, Co64 2.27, Si56 2.60, Si61 2.60, Si55 2.61", "Si74": "Co66 2.26, Co69 2.26, Co65 2.27, Si57 2.60, Si62 2.60, Si56 2.61"}, "loewdin_charges_e": {"Si73": -0.08, "Si74": -0.08, "mean of all atoms": 0.12}, "work_function_eV": 5.33, "dipole_e_Å": -0.06}, {"state": "the arriving gas", "is": "a molecule of CH₃F", "lengths_Å": {"F86–C82": 1.39}, "stiff_vibrations_per_cm": [1481, 1491, 1491, 3025, 3110, 3112], "bonded_neighbours_Å": {"C82": "H84 1.09, H85 1.09, H83 1.09, F86 1.39", "F86": "C82 1.39"}, "loewdin_charges_e": {"C82": -0.08, "F86": -0.31, "mean of all atoms": 0.05}, "homo_lumo_gap_eV": {"r²SCAN+rVV10": 8.36}}, {"state": "the path's start", "is": "a minimum", "energy_eV": -0.2, "lengths_Å": {"F86–C82": 1.4, "Si73–F86": 2.78, "Si74–C82": 4.38}}, {"state": "intermediate 1", "is": "a minimum", "energy_eV": -0.2, "lengths_Å": {"F86–C82": 1.4, "Si73–F86": 2.79, "Si74–C82": 3.97}, "stiff_vibrations_per_cm": [1470, 1479, 1483, 3022, 3112, 3129], "bonded_neighbours_Å": {"Si73": "Co65 2.26, Co64 2.26, Co68 2.26, Si61 2.60, Si56 2.60, Si55 2.60", "Si74": "Co66 2.26, Co69 2.26, Co65 2.27, Si57 2.60, Si62 2.60, Si56 2.61", "C82": "H84 1.09, H85 1.09, H83 1.09, F86 1.40", "F86": "C82 1.40"}, "loewdin_charges_e": {"Si73": -0.01, "Si74": -0.11, "C82": -0.09, "F86": -0.29, "mean of all atoms": 0.11}, "work_function_eV": 4.99, "dipole_e_Å": 0.14}, {"state": "the saddle", "is": "a saddle", "energy_eV": 0.43, "lengths_Å": {"F86–C82": 1.84, "Si73–F86": 1.73, "Si74–C82": 3.81}, "imaginary_wavenumber_per_cm": 683, "stiff_vibrations_per_cm": [1409, 1413, 3094, 3271, 3298], "bonded_neighbours_Å": {"Si73": "F86 1.73, Co64 2.28, Co68 2.28, Co65 2.28, Si61 2.57, Si55 2.58, Si56 2.58", "Si74": "Co66 2.25, Co69 2.26, Co65 2.28, Si56 2.58, Si57 2.59, Si62 2.60", "C82": "H84 1.08, H85 1.08, H83 1.08", "F86": "Si73 1.73"}, "loewdin_charges_e": {"Si73": 0.37, "Si74": -0.13, "C82": -0.22, "F86": -0.35, "mean of all atoms": 0.11}, "moments_muB": {"cell": 0.49, "Si73": 0.02, "Si74": 0.0, "C82": 0.25, "F86": 0.02}, "work_function_eV": 4.49, "dipole_e_Å": 0.43}, {"state": "the path's end", "is": "a minimum", "energy_eV": -2.61, "lengths_Å": {"F86–C82": 3.57, "Si73–F86": 1.61, "Si74–C82": 1.89}, "stiff_vibrations_per_cm": [1428, 1429, 3018, 3106, 3112], "bonded_neighbours_Å": {"Si73": "F86 1.61, Co64 2.29, Co68 2.31, Co65 2.31, Si56 2.54, Si61 2.57, Si55 2.57", "Si74": "C82 1.89, Co66 2.31, Co69 2.33, Co65 2.34, Si56 2.55, Si57 2.57, Si62 2.59", "C82": "H84 1.09, H83 1.09, H85 1.09, Si74 1.89", "F86": "Si73 1.61"}, "loewdin_charges_e": {"Si73": 0.58, "Si74": 0.3, "C82": -0.71, "F86": -0.46, "mean of all atoms": 0.11}, "work_function_eV": 5.19, "dipole_e_Å": -0.01}]}, "structures": {"about": "Positions in Å of the reacting groups and the atoms that hold them, with the vacuum along +z. The minima and saddles are r²SCAN+rVV10's. The slab is periodic in its plane, so two bonded atoms may be printed a cell apart.", "the path's start": "Si55 1.89 7.57 12.14; Si56 0.01 10.83 12.13; Si57 -1.87 14.08 12.14; Si61 -1.87 7.57 12.14; Si62 -3.75 10.83 12.14; Co64 0.01 6.49 12.91; Co65 -1.87 9.74 12.92; Co66 -3.75 12.99 12.94; Co68 1.88 9.74 12.92; Co69 0.01 12.99 12.94; Si73 0.01 8.66 13.56; Si74 -1.87 11.91 13.59; C82 0.35 9.96 16.82; H83 1.38 10.24 16.60; H84 0.18 9.95 17.90; H85 -0.34 10.65 16.33; F86 0.13 8.67 16.33", "the saddle": "Si55 1.90 7.57 12.15; Si56 0.01 10.85 12.15; Si57 -1.86 14.08 12.14; Si61 -1.88 7.57 12.15; Si62 -3.76 10.84 12.13; Co64 0.01 6.48 12.85; Co65 -1.87 9.75 12.82; Co66 -3.75 12.99 12.94; Co68 1.89 9.75 12.85; Co69 0.01 13.00 12.95; Si73 0.00 8.66 13.52; Si74 -1.88 11.91 13.55; C82 -0.28 9.96 16.41; H83 0.29 10.72 15.87; H84 0.18 9.48 17.26; H85 -1.35 10.00 16.34; F86 -0.03 8.55 15.25", "the path's end": "Si55 1.91 7.58 12.17; Si56 0.03 10.86 12.21; Si57 -1.85 14.09 12.18; Si61 -1.87 7.55 12.13; Si62 -3.77 10.86 12.14; Co64 0.02 6.49 12.81; Co65 -1.87 9.75 12.68; Co66 -3.76 13.02 12.83; Co68 1.91 9.76 12.82; Co69 0.04 13.03 12.84; Si73 0.00 8.67 13.51; Si74 -1.87 11.91 13.55; C82 -1.88 11.81 15.44; H83 -1.83 12.81 15.86; H84 -1.01 11.23 15.78; H85 -2.79 11.31 15.77; F86 -0.08 8.73 15.12"}, "run_times": ["search for the step's paths with the learned potential PET-MAD and D3(BJ) (86 atoms): 2,567 s on 16 vCPUs (Intel Xeon).", "starts for a second search with the learned potential PET-MAD and D3(BJ) (86 atoms): 309 s on 8 vCPUs (AMD EPYC).", "searches for saddles and their ends with a learned potential, and not DFT (86 atoms): 58 s on one shared H100.", "r²SCAN+rVV10 relaxation, with the learned potential PET-MAD choosing the steps, 10 runs (81 to 86 atoms): 220 to 481 s each on 16 vCPUs (AMD EPYC 9755, Intel Xeon, Intel Xeon 6975P-C).", "r²SCAN+rVV10 single point, with a search for lower electronic states, 17 runs (81 to 86 atoms): 567 to 1,595 s each on 16 vCPUs (AMD EPYC, AMD EPYC 9755, Intel Xeon, Intel Xeon 6975P-C, Intel Xeon Platinum 8488C).", "r²SCAN+rVV10 relaxation of a molecule in the DFT code, with the learned potential PET-MAD choosing the steps (5 atoms): 12 s on 8 vCPUs (AMD EPYC).", "r²SCAN+rVV10 single point of a molecule in the DFT code, with a search for lower electronic states (5 atoms): 22 s on 8 vCPUs (AMD EPYC).", "r²SCAN+rVV10 search for saddles and their ends in the DFT code, with the learned potential PET-MAD choosing the steps, 2 runs (86 atoms): 34,133 to 54,314 s each on 16 vCPUs (AMD EPYC, Intel Xeon).", "rev-vdW-DF2 single point of a molecule in the DFT code, with a search for lower electronic states (5 atoms): 15 s on 8 vCPUs (AMD EPYC).", "RPBE single point of a molecule in the DFT code, with a search for lower electronic states (5 atoms): 9 s on 8 vCPUs (AMD EPYC).", "rev-vdW-DF2 single point, with a search for lower electronic states (81 atoms): 617 s on 16 vCPUs (Intel Xeon).", "RPBE single point, with a search for lower electronic states (81 atoms): 322 s on 16 vCPUs (Intel Xeon).", "rev-vdW-DF2 single points on 3 structures in the DFT code, with a search for lower electronic states (86 atoms): 1,504 s on 16 vCPUs (Intel Xeon 6975P-C).", "RPBE single points on 3 structures in the DFT code, with a search for lower electronic states (86 atoms): 1,497 s on 16 vCPUs (Intel Xeon Platinum 8488C).", "r²SCAN+rVV10 force constants by finite differences in the DFT code, 4 runs (81 to 86 atoms): 2,945 to 17,274 s each on 16 vCPUs (Intel Xeon, Intel Xeon 6975P-C, Intel Xeon Platinum 8259CL).", "r²SCAN+rVV10 force constants by finite differences in the DFT code (5 atoms): 70 s on 8 vCPUs (AMD EPYC)."]}